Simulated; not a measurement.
{"formula": "Ca2CuSi", "space_group": "P2_1/m", "property": "relaxed structure and formation energy", "method": {"name": "r²SCAN", "program": "dft", "known_error": "On alloys and other crystals with few anions or none in our tests, it missed measured formation enthalpies by 0.05 eV per atom and volumes by 1.5% on average. Its competing phases and elements may have used any of our builds. Put on one zero, their energies agreed within 0.13 meV per atom in nine of ten, but about one magnetic run in fifty ended in another state."}, "notes": ["A learned potential took the relaxation's first steps, and DFT finished it. No distortion of lower symmetry was looked for, except any that an order of spins or orbitals brings, so the crystal may be unstable against one.", "The hull is built from a list of measured and predicted phases of these elements, in the same method. Most of those were relaxed by a learned potential and then loosely by DFT, which in a few left the potential's cell as it was.", "In our tests the cohesive energies of 22 transition metals missed by 0.4 eV per atom on average, and a compound carries its elements' errors in proportion.", "The states at the Fermi level are averaged over about 0.1 eV.", "A label such as Ca1 counts that element's sites, in the structure's order.", "The formation energy is relative to fcc Ca, fcc Cu and diamond Si."], "caution": "Some of these results are doubtful; see the notes after them.", "structure": {"cell": {"a": 5.786, "b": 4.248, "c": 8.32, "beta": 108.77}, "sites": [["Ca", "2e", 0.2144, 0.25, 0.4358], ["Ca", "2e", 0.7114, 0.25, 0.9226], ["Cu", "2e", 0.691, 0.25, 0.269], ["Si", "2e", 0.1597, 0.25, 0.7834]], "relaxed_in": "r²SCAN", "before_relaxation": {"source": "a calculated one from the Alexandria database", "space_group": "P2_1/m", "cell": {"a": 5.762, "b": 4.279, "c": 8.32, "beta": 108.51}, "sites": [["Ca", "2e", 0.2139, 0.25, 0.432], ["Ca", "2e", 0.7151, 0.25, 0.9253], ["Cu", "2e", 0.6822, 0.25, 0.2723], ["Si", "2e", 0.1615, 0.25, 0.7817]]}}, "values": {"formation_energy_eV_per_atom": -0.369, "energy_above_hull_meV_per_atom": 54, "cohesive_energy_eV_per_atom": 3.55, "band_gap_eV": 0.0, "states_at_fermi_level_per_eV_per_atom": 0.45, "unenhanced_sommerfeld_coefficient_mJ_per_K2_per_mol_of_atoms": 1.06, "density_g_per_cm3": 2.95, "volume_Å3_per_atom": 24.2, "magnetic_order": "ferromagnetic", "kind_of_order_is_decided_in_this_method": false, "net_moment_μB_per_formula_unit": 0.31, "dimensions_of_bonding": 3, "is_polar": false, "nearest_neighbours_Å": {"Cu–Si": 2.39, "Ca–Cu": 2.9}, "neighbours": {"Ca1": "4 Cu (1 at 2.90, 2 at 3.16 and 1 at 3.46 Å), 3 Si (1 at 3.01 and 2 at 3.16 Å) and 6 Ca (2 at 3.68, 2 at 3.78 and 2 at 3.80 Å)", "Ca2": "3 Cu (1 at 2.92 and 2 at 3.18 Å), 4 Si (1 at 3.03, 2 at 3.14 and 1 at 3.16 Å) and 6 Ca (2 at 3.77, 2 at 3.80 and 2 at 3.81 Å)", "Cu": "2 Si at 2.39 Å (126° apart) and 7 Ca at 2.90 to 3.46 Å", "Si": "2 Cu at 2.39 Å (126° apart) and 7 Ca at 3.01 to 3.16 Å"}, "lowest_mixture_of_other_formulas": [{"formula": "Ca2Si", "space_group": "Pnma", "share_of_atoms": 0.536, "formation_energy_eV_per_atom": -0.544, "structure_is_from": "the Materials Project"}, {"formula": "Ca3Cu2Si2", "space_group": "Pbcm", "share_of_atoms": 0.25, "formation_energy_eV_per_atom": -0.43, "structure_is_by_analogy": true}, {"formula": "CaCu5", "space_group": "P6/mmm", "share_of_atoms": 0.214, "formation_energy_eV_per_atom": -0.115, "structure_is_from": "the Materials Project"}], "energy_above_that_mixture_meV_per_atom": 54}, "notes_on_the_results": {"notes": ["Another structure of this formula, one from Alexandria in space group R3m, lies 19 meV per atom below the crystal. That structure has a formation energy of −0.389 eV per atom and 27.3 Å³ per atom, and is listed with 4 atoms in its primitive cell. On its own mesh of k-points, that structure's gap is zero in r²SCAN.", "The magnetic order is undecided, since a rougher run with opposed spins, which are slight within the atomic spheres, ended near or below parallel spins and wasn't followed up. DFT often gives a metal weak moments that the real one lacks, so this one's may not be real."]}, "run_times": {"relaxation_and_ground_state": ["The learned potential PET-MAD, first guess at the structure, which DFT may not use (8 atoms): 12 s on 4 vCPUs (AMD EPYC).", "r²SCAN single point, 7 runs (8 atoms): from 9 s (180 k-points, light settings) to 52 s (180 k-points, spin-polarised, light settings) on 4 vCPUs (AMD EPYC), summing to 2.9 min.", "r²SCAN single point, 4 runs (spin-polarised): from 9 s (8 atoms, 200 k-points, light settings) to 27 s (16 atoms, 100 k-points, light settings) on 16 vCPUs (AMD EPYC), summing to 72 s.", "r²SCAN relaxation (8 atoms, 210 k-points, spin-polarised, 5 steps): 24 s on 16 vCPUs (AMD EPYC).", "r²SCAN single point with band energies (8 atoms, 480 k-points, bands at 324 k-points, spin-polarised): 25 s on 16 vCPUs (AMD EPYC).", "Together these used 44 vCPU-minutes."]}}